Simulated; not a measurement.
{"formula": "Cs3W2OCl10", "space_group": "I4/mmm", "property": "electric field gradients and quadrupole couplings", "method": {"name": "r²SCAN+U+rVV10 (U = 3 eV on W)", "program": "dft", "known_error": "In our tests on 74 crystals, none a known magnet or with a U, 83 quadrupole couplings lay typically 10% from the measured ones, but small ones can be far off, and in four salts with nearly degenerate d orbitals Fe's Mössbauer splittings were mostly 1.6 to 3 times too large."}, "notes": ["The gradients are for atoms at rest. Vzz is the tensor's principal value of largest size. A coupling is the size of eQVzz/h, for the isotope's tabulated quadrupole moment Q (Stone, IAEA, INDC(NDS)-0833, 2021). A site's number counts its element's sites in the structure's order.", "Spin–orbit coupling is left out, which can move the gradients at and beside W. In our tests it moved some heavy elements' by next to nothing, and Bi's in Bi₂Se₃ by over half.", "We haven't compared a gradient at W with measurement, so the known error doesn't cover it.", "The gradients are those of the magnetic state, whose order, uneven filling of the orbitals or slight distortion can give a site a gradient or an asymmetry that the structure's symmetry forbids. Where it makes a site's atoms differ, the largest is given. An NQR line leaves out the hyperfine field of that order, which would split it.", "The remaining notes are on the crystal's structure and ground state.", "The magnetic orders were compared without spin–orbit coupling, which is strong on W, and can change which is lowest.", "r²SCAN+U+rVV10 can choose the wrong magnetic order, or give one to a crystal that really has none.", "A U can give moments to a compound with one d electron that really has none, as it does the metal SrVO₃, and VO₂, whose ions really pair."], "caution": "The crystal's structure or ground state is in some doubt; see the notes after the results.", "structure": {"cell": {"a": 7.464, "c": 17.212}, "sites": [["Cs", "2a", 0, 0, 0], ["Cs", "4d", 0, 0.5, 0.25], ["W", "4e", 0, 0, 0.3921], ["O", "2b", 0, 0, 0.5], ["Cl", "4e", 0, 0, 0.2521], ["Cl", "16m", 0.2267, 0.2267, 0.3879]], "relaxed_in": "r²SCAN+U+rVV10 (U = 3 eV on W)", "starting_structure": "a guess, made by putting other elements into another crystal's structure, and relaxing or resizing it with learned potentials"}, "values": {"sites": {"Cs1": {"Vzz_1e21_V_per_m2": 3.53, "asymmetry": 0.02, "isotope": "133Cs", "quadrupole_coupling_size_MHz": 0.292, "highest_NQR_line_MHz": 0.063}, "Cs2": {"Vzz_1e21_V_per_m2": -1.98, "asymmetry": 0.41, "isotope": "133Cs", "quadrupole_coupling_size_MHz": 0.164, "highest_NQR_line_MHz": 0.035}, "W": {"Vzz_1e21_V_per_m2": 14.5, "asymmetry": 0.59}, "O": {"Vzz_1e21_V_per_m2": -2.47, "asymmetry": 0.05, "isotope": "17O", "quadrupole_coupling_size_MHz": 1.53, "highest_NQR_line_MHz": 0.459}, "Cl1": {"Vzz_1e21_V_per_m2": 9.69, "asymmetry": 0.16, "Vzz_axis": "along c (towards a neighbouring W)", "isotope": "35Cl", "quadrupole_coupling_size_MHz": 19.1, "highest_NQR_line_MHz": 9.61}, "Cl2": {"Vzz_1e21_V_per_m2": 13.5, "asymmetry": 0.26, "Vzz_axis": "at right angles to c (towards a neighbouring W)", "isotope": "35Cl", "quadrupole_coupling_size_MHz": 26.6, "highest_NQR_line_MHz": 13.5}}}, "ground_state": {"method": "r²SCAN+U+rVV10", "program": "dft", "energy_above_hull_meV_per_atom": 19, "magnetic_order": "antiferromagnetic"}, "notes_on_the_results": {"notes": ["By Löwdin's projections, Cl1's p orbital along the axis of Vzz holds 1.71 electrons, and the two across it 1.84 each on average; Cl2's p orbital along the axis of Vzz holds 1.65 electrons, and the two across it 1.87 each on average. These counts move charge from anions to cations, so they compare only between sites with like neighbours, and to about 0.03 electron. In our tests such counts followed large changes of a gradient, but not always those of about 10%.", "The remaining notes are on the crystal's structure and ground state.", "The electrons with a U may settle in several states, and this is the lowest that a search found in this cell.", "The gap in r²SCAN+U+rVV10 may be too narrow, but a U on Mo or W can also open a gap in a crystal that is really a metal."]}, "run_times": {"this_property": ["r²SCAN+U+rVV10 single point with electric field gradients (32 atoms, 45 k-points, spin-polarised): 74 s on 16 vCPUs (Intel Xeon).", "r²SCAN+U+rVV10 single point (32 atoms, 45 k-points, spin-polarised): 2.4 min on 16 vCPUs (Intel Xeon).", "Together these used 58 vCPU-minutes."]}}